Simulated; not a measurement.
{"formula": "La2W2O9", "space_group": "P-1", "property": "point defect", "of": {"defect": "F on O's site", "site": ["O", "2i", 0.2275, 0.8181, 0.0887]}, "method": {"name": "r²SCAN supercell at one k-point, searched from several starting structures in PBEsol, relaxed in VASP, given its energies by single points in our DFT code, corrected for its size, and set against HSE06's band edges", "program": "VASP 6.6.1 for the supercells' structures, with our DFT code for their energies, our DFT code for the band edges and the permittivity, and pydefect 0.10.1 for the correction", "known_error": "Twenty donors' levels were 0.15 eV from measured ones on average, but the seven deeper than 0.1 eV were 0.4 off and the worst 1.4; formation energies were 0.5 eV off for Schottky and Frenkel pairs, nearly all in halides, and a like calculation of neutral oxygen vacancies was 0.8 eV off. All those tests but the oxygen vacancies' had VASP's energies for the supercells, and not our DFT code's. The cells weren't relaxed again in our DFT code, which would usually change the energies only slightly. A capture's relaxation and emission peak are more sensitive to that."}, "notes": ["Only the nearest neighbours are listed, so longer bonds may be left out. In such a compound of W, HSE06's gap may be too wide as well as too narrow, and the levels' depths err with it. The edges' error also passes into the formation energies of charged states, and of those with a shallow or localised carrier.", "The remaining notes are on the crystal's structure and ground state.", "In a wide-gap oxide of Ti, V, Nb, Ta, Mo or W, the gap in r²SCAN is typically 0 to 15% below the measured edge of absorption, by our tests."], "caution": "Some of these results are doubtful; see the notes after them.", "values": {"host_band_gap_eV": 4.49, "stable_charges": [1, 0], "further_charges_may_be_stable": true, "transition_levels": [{"charges": "+1/0", "above_valence_band_eV": 3.63, "below_conduction_band_eV": 0.86, "kind": "electron localised at the defect"}], "formation_energy_with_fermi_level_at_valence_band_top_eV": {"+1": -2.97, "0": 0.66}, "formation_energy_with_fermi_level_in_mid_gap_eV": -0.73, "growth_for_these_energies": {"favours_the_defect": "most", "chemical_potentials_from_elements_at_0_K_eV": {"F": -4.17, "O": -3.15}, "in_equilibrium_with": ["elemental W", "solid LaF₃ from the Materials Project", "solid WO₂ from the Materials Project"]}, "unpaired_electrons": {"+1": 0, "0": 1}, "capture_of_a_carrier": {"charge_before": 0, "captures": "hole", "zero_phonon_line_eV": 3.63, "relaxation_energy_eV": 1.04, "mean_phonon_energy_meV": 71, "huang_rhys_factor": 14.6, "classical_barrier_to_nonradiative_capture_eV": 1.62, "emission_peak_if_radiative_eV": 2.59, "emission_width_at_300_K_eV": 0.68}}, "structure": {"cell": {"a": 7.048, "b": 7.292, "c": 7.304, "alpha": 70.42, "beta": 83.41, "gamma": 84.98}, "sites": [["La", "2i", 0.124, 0.4123, 0.2708], ["La", "2i", 0.3427, 0.8486, 0.742], ["W", "2i", 0.2219, 0.9385, 0.2711], ["W", "2i", 0.3435, 0.3543, 0.7971], ["O", "2i", 0.0091, 0.0955, 0.2288], ["O", "2i", 0.1581, 0.7459, 0.4909], ["O", "2i", 0.1545, 0.354, 0.65], ["O", "2i", 0.1818, 0.5282, 0.9038], ["O", "2i", 0.2275, 0.8181, 0.0887], ["O", "2i", 0.3127, 0.0899, 0.4166], ["O", "2i", 0.3564, 0.1973, 0.0544], ["O", "2i", 0.4786, 0.4649, 0.292], ["O", "2i", 0.4873, 0.1542, 0.7233]], "relaxed_in": "r²SCAN", "starting_structure": "a measured one from the Crystallography Open Database"}, "ground_state": {"method": "r²SCAN", "program": "our DFT code", "energy_above_hull_meV_per_atom": 0, "magnetic_order": "none"}, "notes_on_the_results": {"notes": ["Charges from +1 to −1 were calculated, in a supercell of 78 atoms whose images lie 9.7 Å apart. There, at one mean-value k-point, away from Γ, VASP relaxed nine defect structures with PBEsol, and then, with r²SCAN, the best at each charge that the defect held. A relaxation stops, often at its first step in the second functional, once it is predicted to gain under 4 meV more in the first or 8 meV in the second, and that gain is counted. One that runs out of steps may have up to 50 meV left. The size correction (after Kumagai and Oba) uses a static permittivity of 15 to 39 by axis. Of three sites it is on the one that is lowest at a charge of +1, by 0.05 and 0.28 eV in PBEsol. Its other charges were started only there, and on another site its levels may differ. Of the nine sites that O has, only three were calculated.", "Aligned by the mean electrostatic potential, HSE06's valence-band top lies 0.69 eV below r²SCAN's, and its conduction-band bottom 0.41 eV above r²SCAN's, whose gap is 3.39 eV with the supercell's settings. These values leave out spin–orbit coupling, which narrows the ground state's gap by 0.02 eV. Unless it is said below, a deep level stays put while those edges move, so its depth changes by that edge's shift.", "The formation energies and levels are from single points in our DFT code with r²SCAN, at the same k-point, on the structures that VASP relaxed: the perfect cell's and the defect's at charges of +1 and 0, and also as the trapped electron distorts it. The elements' energies are our DFT code's too, as the chemical potentials are. The structures, the spins, the orbitals that decide which states count and the relaxation that follows a capture are VASP's. So are r²SCAN's own gap and band edges above, and the energy by which the perfect crystal traps a carrier, which therefore compares only roughly with the energies here.", "At the level (+1/0) the electron is localised on a single W (one with 1 F and 5 O neighbours). Its energy is taken from the orbital that it fills, in the distorted cell with that orbital empty, since r²SCAN would spread it out, and moves with the conduction-band bottom from r²SCAN to HSE06. It isn't known whether the defect can turn negative, since no starting structure put a second electron into the first one's distortion.", "At a charge of +1, it has 1 W at 2.03 Å and 1 La at 2.56 Å, where O had 1 W at 1.82 Å and 1 La at 2.51 Å. At a charge of 0 the defect has the localised electron. 71% of its orbital is on one W, with 17% in all on two O nearby. The W's 5 bonds to O, of 1.77 to 2.16 Å, lengthen by between 0.00 and 0.08 Å, and its bond to F, of 2.03 Å, lengthens by 0.08 Å.", "At a charge of 0 the defect can capture a hole from the valence-band top, which frees 3.63 eV. The atoms then move, by 3.8 amu^½ Å in mass-weighted distance, and give 1.04 eV to phonons, so the emission peaks at 2.59 eV. Of that relaxation, 0.33 eV is the correction for the cell's size, mostly for the ions' polarisation beyond it. The motion and its forces are only those within the cell. By the forces that set off that motion, the phonons' mean energy is 71 meV, and so the Huang–Rhys factor is 15. That makes the band 0.64 eV wide at half its height in the cold, and 0.68 eV at 300 K. The two states' parabolas cross 1.6 eV up, which is the classical barrier to capture without light. Any error in HSE06's gap passes into these energies. Stiff modes rule the phonons' mean energy, so the Huang–Rhys factor is a lower bound. The hole is taken from its band's edge, though by this method it first traps itself in this crystal, by 0.83 eV, which would lower the zero-phonon line by as much. In our tests in GaN, this method's emission peaks were 0.15 to 0.9 eV too low.", "At a charge of −1 the extra electrons spread widely from each of the search's usual starting structures that settled in PBEsol, whose conduction band lies too low. A DX centre isn't ruled out.", "By this method an electron also traps itself in the perfect crystal, by 0.61 eV, so no more than the rest of its depth binds it to the defect.", "F₂ and O₂ are taken as no richer than at 1000 K and 1 bar, and all else is at 0 K. With the Fermi level less than 2.97 eV above the valence-band top its energy is below zero, so it would form until it had pushed the Fermi level back.", "Another form of this crystal is 4 meV per atom lower, so this one may be unstable to a distortion that this supercell can't hold."]}, "run_times": {"this_property": ["Our DFT code, r²SCAN single point, 5 runs: from 18 s (78 atoms, 1 k-point, charged cell) to 40 s (78 atoms, 1 k-point, spin-polarised) on 4 vCPUs (Intel Xeon), summing to 2.0 min.", "Our DFT code, HSE06 single point with band energies (26 atoms, 3×3×3 k-mesh, bands at 1 k-point): 2.2 min on 16 vCPUs (AMD EPYC).", "Our DFT code, r²SCAN single point with band energies, 2 runs (26 atoms, 60 k-points): 65 s (bands at 4 k-points) and 82 s (bands at 13 k-points) on 4 vCPUs (Intel Xeon).", "Our DFT code, r²SCAN DFPT Γ-point phonons, permittivity and Born charges with their ground state (26 atoms, 36 k-points, further k-points of its own for the field's response): 6 s on one H100 GPU.", "pydefect, finite-size charge corrections, 15 runs: 2 to 4 s each on 4 vCPUs (AMD EPYC), summing to 48 s.", "Its runs, timed or not, include those on the perfect crystal, and any on an element, but not those behind its hull of competing phases."]}}